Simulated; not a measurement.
{"formula": "HoPt4In", "space_group": "F-43m", "property": "relaxed structure and formation energy", "method": {"name": "r²SCAN", "program": "our DFT code", "known_error": "On compounds of trivalent lanthanides with 4f in the core in our tests, it missed measured volumes by 1.5% and five formation enthalpies by 0.1 eV per atom on average. Its competing phases and elements may have used one too. Put on one zero, their energies agreed within 0.13 meV per atom in nine of ten, but about one magnetic run in fifty ended in another state."}, "notes": ["A learned potential took the relaxation's first steps, and DFT finished it. No distortion of lower symmetry was looked for, except any that an order of spins or orbitals brings, so the crystal may be unstable against one.", "The values with spin–orbit coupling rest on a further run, with no atom moved. All the others leave it out. In our tests on six compounds, our DFT code and VASP differed by 0.01 eV per atom on average in the coupling's effect on the formation energy. The coupling's change in the states at the Fermi level is from a coarse mesh of k-points, which in our tests left it up to 0.06 per eV per atom off.", "The hull is built from a list of measured and predicted phases of these elements, in the same method. Most of those were relaxed by a learned potential and then loosely by DFT, which in a few left the potential's cell as it was.", "The states at the Fermi level are averaged over about 0.1 eV.", "The formation energy is relative to hcp Ho (taken without spin, though weak 5d moments would lower it by about 20 meV per atom), fcc Pt and tetragonal In.", "Our list of phases has no other structure of this formula, so none was compared.", "Ho is calculated as trivalent, with its 4f electrons held in the core, so their moment and levels are left out. Its PAW file is pslibrary's, regenerated with an added f projector that was set by agreement with VASP.", "Holding 4f in the core leaves false steps in formation energy from one lanthanide to the next. The energy above the hull mostly cancels these steps. A frozen 4f shell overstates the lanthanides' contraction. In our r²SCAN tests against measured cells, insulators' volumes were typically 2% too large with Pr or Nd and 1 to 2% too small with Dy to Tm, against 0.5% too large with Y, La or Lu.", "Its values with spin–orbit coupling are our DFT code's without it, plus the changes that VASP finds in r²SCAN, since our DFT code can't add it with our PAW files that hold 4f electrons in the core."], "values": {"formation_energy_eV_per_atom": -0.883, "energy_above_hull_meV_per_atom": 84, "band_gap_eV": 0.0, "states_at_fermi_level_per_eV_per_atom": 0.58, "unenhanced_sommerfeld_coefficient_mJ_per_K2_per_mol_of_atoms": 1.37, "density_g_per_cm3": 16.23, "volume_Å3_per_atom": 18.08, "magnetic_order_without_4f_moments": "none", "formation_energy_with_spin_orbit_eV_per_atom": -0.852, "band_gap_with_spin_orbit_eV": 0.0, "states_at_fermi_level_with_spin_orbit_per_eV_per_atom": 0.55, "dimensions_of_bonding": 3, "is_polar": false, "nearest_neighbours_Å": {"Pt–Pt": 2.67, "Ho–Pt": 3.14, "Pt–In": 3.14}, "neighbours": {"Ho": "12 Pt at 3.14 Å and 4 In at 3.28 Å", "Pt": "6 Pt (3 at 2.67 and 3 at 2.68 Å), 3 In at 3.14 Å and 3 Ho at 3.14 Å [icosahedron]", "In": "12 Pt at 3.14 Å and 4 Ho at 3.28 Å"}, "lowest_mixture_of_other_formulas": [{"formula": "HoPt3", "space_group": "Pm-3m", "share_of_atoms": 0.667, "formation_energy_eV_per_atom": -1.137, "structure_is_from": "the Materials Project"}, {"formula": "PtIn", "space_group": "P6_3/mmc", "share_of_atoms": 0.333, "formation_energy_eV_per_atom": -0.626, "structure_is_from": "OQMD"}], "energy_above_that_mixture_meV_per_atom": 84}, "structure": {"cell": {"a": 7.57}, "sites": [["Ho", "4a", 0, 0, 0], ["Pt", "16e", 0.6246, 0.6246, 0.6246], ["In", "4c", 0.25, 0.25, 0.25]], "relaxed_in": "r²SCAN", "before_relaxation": {"source": "a calculated one from the Materials Project", "space_group": "F-43m", "cell": {"a": 7.646}, "sites": [["Ho", "4a", 0, 0, 0], ["Pt", "16e", 0.6247, 0.6247, 0.6247], ["In", "4c", 0.25, 0.25, 0.25]]}}, "notes_on_the_results": {"notes": ["The relaxed crystal is itself among the listed phases, one from the Materials Project, and the Materials Project or the COD lists a sample in its space group.", "No lower state came from starting with parallel spins."]}, "run_times": {"relaxation_and_ground_state": ["The learned potential PET-OMat, first guess at the structure, which DFT may not use (6 atoms): 6 s on 4 vCPUs (AMD EPYC).", "Our DFT code, r²SCAN single point, 5 runs (6 atoms): from 6 s (7×7×7 k-mesh, light settings) to 10 s (9×9×9 k-mesh) on 4 vCPUs (AMD EPYC), summing to 41 s.", "Our DFT code, r²SCAN relaxation (6 atoms, 7×7×7 k-mesh, 5 steps): 11 s on 4 vCPUs (AMD EPYC).", "Our DFT code, r²SCAN single point with band energies (6 atoms, 432 k-points, bands at 72 k-points): 12 s on 4 vCPUs (AMD EPYC)."]}}